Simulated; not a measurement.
{"formula": "Sc4SiAsS2", "space_group": "P2/m", "property": "plasma frequency and Fermi velocity", "method": {"name": "r²SCAN", "program": "The DFT code and BoltzTraP2 26.3.1", "known_error": "In our tests on 28 metals, its plasma frequencies missed the measured ones by 13% in the median and were mostly too high, most of all in the magnets Fe and FeSn, at 1.7 and 2.6 times the measured."}, "notes": ["BoltzTraP2 interpolated the bands from 950 irreducible k-points. The sums over the Fermi surface are at 300 K, without spin–orbit coupling. The plasma frequency is Drude's, unscreened. All electrons are taken to have one mean free path λ, which isn't calculated. Correlations that make electrons heavier are left out."], "values": {"plasma_frequency_eV": 3.94, "rms_fermi_velocity_1e5_m_per_s": 6.92, "resistivity_times_mean_free_path_1e-16_ohm_m2": 22.0, "lowest_plasma_frequency_eV": 3.88, "highest_plasma_frequency_eV": 3.98, "resistivity_times_mean_free_path_along_best_axis_1e-16_ohm_m2": 21.3, "resistivity_times_mean_free_path_along_worst_axis_1e-16_ohm_m2": 22.8}, "structure": {"cell": {"a": 6.561, "b": 3.777, "c": 6.579, "beta": 109.36}, "sites": [["Sc", "2m", 0.2465, 0, 0.7527], ["Sc", "2n", 0.2465, 0.5, 0.248], ["Si", "1a", 0, 0, 0], ["As", "1e", 0.5, 0.5, 0], ["S", "1f", 0, 0.5, 0.5], ["S", "1g", 0.5, 0, 0.5]], "relaxed_in": "r²SCAN", "starting_structure": "a calculated one from the Alexandria database"}, "ground_state": {"method": "r²SCAN", "program": "dft", "energy_above_hull_meV_per_atom": 26, "magnetic_order": "none"}, "notes_on_the_results": {"notes": ["The plasma frequency is 3.98 eV along b, 3.96 at 18° from a and 3.88 at 18° from the normal to the ab plane, with a root mean square of 3.94. On their own k-mesh, these sums have 0.24 states per eV and atom at the Fermi level.", "The resistivity times λ is 21.3 × 10⁻¹⁶ Ω m² along b, 22.0 at 5° from a and 22.8 at 5° from the normal to the ab plane, with a harmonic mean of 22.0."]}, "run_times": {"this_property": ["r²SCAN single point with band energies, 5 runs (8 atoms, 288 k-points): from 7 s (bands at 320 k-points) to 12 s (bands at 950 k-points) on 16 vCPUs (AMD EPYC), summing to 50 s.", "BoltzTraP2, band interpolation and Boltzmann transport, 3 runs (8 atoms, 5 bands): from 4 s (134 irreducible k-points) to 6 s (950 irreducible k-points) on 4 vCPUs (Intel Xeon), summing to 14 s.", "Together these used 14 vCPU-minutes."]}}